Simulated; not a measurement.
{"formula": "AgMg2InTe4", "space_group": "I-42m", "property": "point defect", "of": {"defect": "In on Mg's site"}, "method": {"name": "r²SCAN+rVV10 supercell at one k-point, searched from several starting structures in PBEsol, corrected for its size, and set against HSE06's band edges", "program": "VASP 6.6.1, with our DFT code for the band edges and the permittivity, and pydefect 0.10.1 for the correction", "known_error": "This sort of defect wasn't checked systematically, but donors' levels deeper than 0.1 eV were 0.4 eV from measured ones on average, and anion vacancies' 0.6 eV; formation energies were 0.5 eV off for Schottky and Frenkel pairs, nearly all in halides, and a like calculation of neutral oxygen vacancies was 0.8 eV off."}, "notes": ["Charges from +1 to −1 were calculated, in a supercell of 48 atoms whose images lie 12.1 Å apart. There, at one mean-value k-point, away from Γ, VASP relaxed eleven defect structures with PBEsol, and then, with r²SCAN+rVV10, the best at each charge that the defect held. A relaxation stops, often at its first step in the second functional, once it is predicted to gain under 4 meV more in the first or 8 meV in the second, and that gain is counted. One that runs out of steps may have up to 50 meV left. The size correction (after Kumagai and Oba) uses a static permittivity of 8.8 to 9.1 by axis.", "The remaining notes are on the crystal's structure and ground state.", "r²SCAN+rVV10 puts Cu's and Ag's filled d levels too high, so such a compound's gap is typically 0.6 to 1.1 eV too narrow, and can close.", "With spin–orbit coupling a gap in r²SCAN+rVV10 is usually too narrow, so it needn't be nearer the real one than the gap without."], "caution": "Some of these results are doubtful; see the notes after them.", "values": {"host_band_gap_eV": 2.06, "stable_charges": null, "transition_levels": [{"charges": "+1/0", "above_valence_band_eV": null, "below_conduction_band_eV": null}, {"charges": "0/-1", "above_valence_band_eV": null, "below_conduction_band_eV": null}], "formation_energy_with_fermi_level_at_valence_band_top_eV": {"+1": -0.9, "0": null, "-1": 2.77}, "formation_energy_with_fermi_level_in_mid_gap_eV": null, "growth_for_these_energies": {"favours_the_defect": "most", "chemical_potentials_from_elements_at_0_K_eV": {"In": -0.47, "Mg": -1.64}, "in_equilibrium_with": ["the phases into which the crystal would decompose, in its place", "elemental Ag", "solid MgTe from the Materials Project", "solid AgInTe₂ from the Materials Project", "solid MgIn₂Te₄ from the Materials Project"]}, "opposite_growth": {"chemical_potentials_from_elements_at_0_K_eV": {"In": -1.05, "Mg": -1.97}, "in_equilibrium_with": ["the phases into which the crystal would decompose, in its place", "solid MgTe from the Materials Project", "solid AgInTe₂ from the Materials Project", "solid Ag₂Te from the Materials Project", "solid MgTe₂ from the Materials Project"], "adds_to_formation_energy_eV": 0.25}, "unpaired_electrons": {"+1": 0, "0": 1, "-1": 0}}, "structure": {"cell": {"a": 6.484, "c": 12.718}, "sites": [["Ag", "2a", 0, 0, 0], ["Mg", "4d", 0, 0.5, 0.25], ["In", "2b", 0, 0, 0.5], ["Te", "8i", 0.2496, 0.2496, 0.1259]], "relaxed_in": "r²SCAN+rVV10", "starting_structure": "a calculated one from the Alexandria database"}, "ground_state": {"method": "r²SCAN+rVV10", "program": "our DFT code", "energy_above_hull_meV_per_atom": 9, "magnetic_order": "none"}, "notes_on_the_results": {"notes": ["Aligned by the mean electrostatic potential, HSE06's valence-band top lies 0.29 eV below r²SCAN+rVV10's, and its conduction-band bottom 0.13 eV above r²SCAN+rVV10's, whose gap is 1.64 eV with the supercell's settings. These values leave out spin–orbit coupling, which narrows the ground state's gap by 0.22 eV. Unless it is said below, a deep level stays put while those edges move, so its depth changes by that edge's shift.", "The charges' crossing (+1/−1) lies 1.83 eV above the valence-band top.", "At a charge of +1, it has 4 Te at 2.82 Å, where Mg had 4 Te at 2.78 Å. At a charge of −1, it has 3 Te at 2.98 to 3.07 Å, 1 Ag at 3.09 Å, 1 Mg at 3.15 Å and 1 In at 3.39 Å, where Mg had 4 Te at 2.78 Å (of which 1 Te is now 4.33 Å away), and lies 2.0 Å off the site. At a charge of 0 the defect has the localised electron. 34% of its orbital is on one In, with 48% in all on four Te nearby. The In's 4 bonds to Te, of 2.82 Å, lengthen by 0.14 Å.", "These energies put the crystal 9 meV per atom above its competing phases of other formulas, which is within the functional's error, so it is taken as level with them, which narrows the chemical potentials' range or fixes them.", "The following capture's numbers are only for information, and aren't settled, since the energy of one of its two charges isn't. At a charge of 0 the defect can capture a hole from the valence-band top, which frees 1.71 eV. The atoms then move, by 4.3 amu^½ Å in mass-weighted distance, and give 0.37 eV to phonons, so the emission peaks at 1.34 eV. Of that relaxation, 0.06 eV is the correction for the cell's size, mostly for the ions' polarisation beyond it. The motion and its forces are only those within the cell. By the forces that set off that motion, the phonons' mean energy is 16 meV, and so the Huang–Rhys factor is 23. That makes the band 0.18 eV wide at half its height in the cold, and 0.33 eV at 300 K. The two states' parabolas cross 1.2 eV up, which is the classical barrier to capture without light. Any error in HSE06's gap passes into these energies.", "At a charge of 0 the electron is loosely trapped. In our tests such ones came out up to 1.1 eV deeper than in HSE06, so that charge's energy and levels aren't settled. That charge may be the lowest in mid-gap, so the energy there isn't settled.", "These numbers aren't settled, and are only for information. The charges that came out stable are +1, 0 and −1. With the Fermi level at the valence-band top, the formation energy came out at 0.80 eV at a charge of 0. A localised carrier's energy is from an orbital of the distorted cell without it, and moves with its band edge from r²SCAN to HSE06. Counted from the valence-band top, the runs put the level (+1/0) at 1.71 eV and the level (0/−1) at 1.96 eV. In mid-gap the formation energy came out at 0.13 eV.", "With the Fermi level less than 0.90 eV above the valence-band top its energy is below zero, so it would form until it had pushed the Fermi level back.", "At a charge of −1 it has moved so far that it is really an interstitial beside a vacancy. Only the nearest neighbours are listed, so longer bonds may be left out."]}, "run_times": {"this_property": ["Our DFT code, r²SCAN single point, 2 runs (8 atoms): 8 s (32 k-points) and 9 s (147 k-points) on 4 vCPUs.", "Our DFT code, r²SCAN single point with band energies, 3 runs (8 atoms): from 5 s (32 k-points, bands at 3 k-points) to 9 s (32 k-points, bands at 39 k-points) on 4 vCPUs, summing to 22 s.", "Our DFT code, HSE06 single point with band energies (8 atoms, 32 k-points, bands at 1 k-point): 38 s on 16 vCPUs (AMD EPYC).", "Our DFT code, r²SCAN DFPT Γ-point phonons, permittivity and Born charges with their ground state (8 atoms, 75 k-points, 7×7×7 k-mesh for the density and further k-points of its own for the field's response): 67 s on 16 vCPUs (AMD EPYC).", "pydefect, finite-size charge corrections, 16 runs: 2 to 3 s each on 4 vCPUs, summing to 38 s.", "Its runs, timed or not, include those on the perfect crystal, and any on an element, but not those behind its hull of competing phases."]}}